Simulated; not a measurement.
{"formula": "C5H9N3O2", "space_group": "P2_1/c", "property": "Bader charges", "method": {"name": "r²SCAN+rVV10, with Bader's analysis of the density", "program": "our DFT code", "known_error": "In our tests on over 100 crystals, our DFT code's and VASP's mean charges of an element differed by 0.01 e in the median, and by about 0.3 e at most, in perchlorates, where our DFT code's match a calculation with all the electrons."}, "notes": ["Sites are numbered by element in the order of the structure's list, and are given only where an element's atoms differ by 0.05 e or more.", "A Bader charge is not an oxidation state: in a salt it's usually smaller, and in an alloy it also counts how the atoms share the space.", "Our own script averages the atoms' charges, and gives any maximum of the density on a bond between two like atoms of a non-metal or metalloid to those atoms.", "The remaining notes are on the crystal's structure and ground state.", "In a crystal of molecules, the gap in r²SCAN+rVV10 was typically 35 to 45% narrower than by G₀W₀ in our tests."], "caution": "The crystal's structure or ground state is in some doubt; see the notes after the results.", "values": {"mean_charges_e": {"C": 0.98, "H": 0.07, "O": -1.25, "N": -1.01}, "charges_of_unlike_sites_e": {"C1": 1.96, "C2": 0.34, "C3": 0.33, "C4": 1.96, "C5": 0.33, "N1": -0.85, "N2": -1.32, "N3": -0.86}, "mean_basin_volumes_Å3": {"C": 7.1, "H": 6.4, "O": 18.4, "N": 10.2}}, "structure": {"cell": {"a": 7.269, "b": 7.69, "c": 11.648, "beta": 93.97}, "sites": [["C", "4e", 0.156, 0.0903, 0.4326], ["C", "4e", 0.2198, 0.7055, 0.8564], ["C", "4e", 0.2221, 0.1394, 0.0419], ["C", "4e", 0.3329, 0.5903, 0.0489], ["C", "4e", 0.3264, 0.0834, 0.7258], ["H", "4e", 0.0762, 0.7236, 0.8261], ["H", "4e", 0.128, 0.0846, 0.9746], ["H", "4e", 0.2745, 0.6757, 0.3962], ["H", "4e", 0.191, 0.0515, 0.7553], ["H", "4e", 0.1858, 0.0903, 0.1252], ["H", "4e", 0.2985, 0.673, 0.7828], ["H", "4e", 0.3639, 0.1038, 0.0263], ["H", "4e", 0.3666, 0.2137, 0.7535], ["H", "4e", 0.43, 0.5072, 0.2617], ["O", "4e", 0.0647, 0.1473, 0.349], ["O", "4e", 0.411, 0.7207, 0.0873], ["N", "4e", 0.1976, 0.1734, 0.536], ["N", "4e", 0.2359, 0.572, 0.9434], ["N", "4e", 0.3254, 0.0693, 0.6017]], "relaxed_in": "r²SCAN+rVV10", "starting_structure": "a measured one from the Crystallography Open Database"}, "ground_state": {"method": "r²SCAN+rVV10", "program": "our DFT code", "energy_above_hull_meV_per_atom": 194, "magnetic_order": "none"}, "notes_on_the_results": {"notes": ["The remaining notes are on the crystal's structure and ground state.", "Its volume ends 9% smaller than in the measured structure from which it began. The calculation leaves out thermal and zero-point expansion.", "Learned potentials relaxed some other structures of this formula and put them higher, and DFT didn't calculate them, so one may still be lower."]}, "run_times": {"this_property": ["Our DFT code, r²SCAN+rVV10 single point with Bader charges (76 atoms, 60 k-points): 20 s on 16 vCPUs (AMD EPYC)."]}}